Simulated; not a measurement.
{"formula": "Cs2PbO3", "space_group": "Cmcm", "property": "Seebeck coefficient against doping and temperature", "of": {"carriers": "electrons"}, "method": {"name": "Boltzmann equation at a constant relaxation time, on HSE06's bands with spin–orbit coupling, as our own script fitted them to its levels and r²SCAN's", "program": "The DFT code and BoltzTraP2 26.3.1", "known_error": "In our only tests with gaps over 1 eV in r²SCAN, on three oxides and TiCoSb, whose gaps reach 2.2 eV, it fell short of all 14 measured coefficients, typically by a third."}, "notes": ["BoltzTraP2 interpolated the bands from 184 k-points that symmetry leaves distinct, and misses further points near the edges by about 1 meV.", "Each mass is that of one parabolic band with as many electrons and the same conductivity or Seebeck coefficient.", "The values without an axis are for grains of all orientations side by side.", "While one sign of carrier conducts, the coefficient depends on how the relaxation time changes with energy, and not on its length. The second set of values has scattering in proportion to the density of states, which in doped crystals missed measurements by more, nearly always falling short, and sometimes had the wrong sign.", "The highest power factor is sought among the dopings of 10¹⁷ to 10²¹ per cm³ that give the coefficient the carriers' own sign, and leave the Fermi level within 0.5 eV of the gap.", "Doping only moves the Fermi level in the static crystal's bands, which is crude at 10²¹ per cm³. Phonon drag and polarons are left out, and whether the crystal can be so doped or so heated isn't calculated.", "The remaining notes are on the crystal's structure and ground state.", "The gap in r²SCAN is typically 20 to 30% too narrow, by our tests."], "caution": "Some of these results are doubtful; see the notes after them.", "structure": {"cell": {"a": 11.381, "b": 7.843, "c": 6.087}, "sites": [["Cs", "8g", 0.1627, 0.1459, 0.25], ["Pb", "4c", 0, 0.5889, 0.25], ["O", "4c", 0, 0.849, 0.25], ["O", "8e", 0.3757, 0, 0]], "relaxed_in": "r²SCAN", "starting_structure": "a calculated one from the Materials Project"}, "values": {"net_doping_per_cm3": [1e+18, 1e+19, 1e+20, 1e+21], "seebeck_coefficient_microvolt_per_K": {"300 K": [-400, -210, -68, null], "600 K": [-492, -297, -125, -38], "900 K": [-549, -353, -171, -57]}, "seebeck_coefficient_with_scattering_by_density_of_states_microvolt_per_K": {"300 K": [-347, -163, -36, null], "600 K": [-436, -242, -75, 25], "900 K": [-487, -290, -109, 14]}, "seebeck_coefficient_by_axis_microvolt_per_K": {"a": {"300 K": [-399, -209, -67, null], "600 K": [-490, -295, -122, -7], "900 K": [-543, -346, -162, -13]}, "b": {"300 K": [-398, -208, -65, null], "600 K": [-488, -292, -119, 0], "900 K": [-539, -342, -157, -6]}, "c": {"300 K": [-402, -212, -71, null], "600 K": [-497, -302, -131, -62], "900 K": [-559, -363, -183, -86]}}, "conductivity_over_relaxation_time_1e18_per_ohm_m_s": {"300 K": [0.057, 0.56, 5.0, null], "600 K": [0.052, 0.52, 4.7, 26], "900 K": [0.047, 0.47, 4.3, 25]}, "conductivity_over_relaxation_time_by_axis_1e18_per_ohm_m_s": {"a": {"300 K": [0.051, 0.5, 4.4, null], "600 K": [0.046, 0.46, 4.1, 18], "900 K": [0.041, 0.41, 3.7, 16]}, "b": {"300 K": [0.046, 0.45, 3.9, null], "600 K": [0.041, 0.41, 3.6, 14], "900 K": [0.036, 0.36, 3.2, 13]}, "c": {"300 K": [0.074, 0.73, 6.7, null], "600 K": [0.069, 0.69, 6.5, 46], "900 K": [0.065, 0.64, 6.1, 45]}}, "fermi_level_above_the_conduction_band_bottom_eV": {"300 K": [-0.05, 0.01, 0.15, null], "600 K": [-0.17, -0.04, 0.13, 0.49], "900 K": [-0.3, -0.12, 0.1, 0.47]}, "conductivity_mass_in_electron_masses": {"300 K": [0.5, 0.5, 0.56, null], "600 K": [0.54, 0.54, 0.6, 1.1], "900 K": [0.6, 0.6, 0.65, 1.1]}, "seebeck_mass_in_electron_masses": {"300 K": [0.48, 0.49, 0.5, null], "600 K": [0.5, 0.5, 0.51, 0.63], "900 K": [0.51, 0.52, 0.53, 0.64]}, "highest_power_factor_over_relaxation_time_1e10_W_per_m_K2_s": {"300 K": 2.8, "600 K": 7.5, "900 K": 13}, "doping_at_that_power_factor_per_cm3": {"300 K": 3e+19, "600 K": 8e+19, "900 K": 1e+20}, "seebeck_coefficient_at_that_power_factor_microvolt_per_K": {"300 K": -133, "600 K": -140, "900 K": -145}, "gap_of_these_bands_eV": 2.87}, "ground_state": {"method": "r²SCAN", "program": "dft", "energy_above_hull_meV_per_atom": 0, "magnetic_order": "none"}, "notes_on_the_results": {"notes": ["The bands are r²SCAN's, corrected by a fit to HSE06's own levels at 50 k-points. Near the edges the fit misses a point that is left out of it by about 14 meV, on average.", "The bands have a gap of 2.87 eV, against a gap of 2.06 eV in r²SCAN with spin–orbit coupling.", "Within 0.3 eV of their bottom, the conduction bands have minima at Γ (one valley). Near the valence band's top the fit misses one of HSE06's own levels by 28 meV.", "A null Seebeck coefficient at one doping is where the Fermi level would lie over 0.5 eV beyond the gap, which wasn't calculated."]}, "run_times": {"this_property": ["r²SCAN+SOC single point with band energies, 6 runs (12 atoms, 36 k-points): from 10 s (bands at 8 k-points) to 30 s (bands at 92 k-points) on 16 vCPUs (AMD EPYC), summing to 1.7 min.", "Gaussian-process model of a hybrid's correction to the bands, 4 runs: 1 to 2 s each on 4 vCPUs (AMD EPYC), summing to 7 s.", "HSE06+SOC single point with band energies, 3 runs (12 atoms, 3×3×3 k-mesh, light settings): from 78 s (bands at 12 k-points) to 2.0 min (bands at 18 k-points) on 16 vCPUs (AMD EPYC), summing to 4.8 min.", "BoltzTraP2, band interpolation and Boltzmann transport (12 atoms, 12 bands, 184 irreducible k-points): 6 s on 4 vCPUs (AMD EPYC).", "BoltzTraP2, band interpolation and search for valleys (12 atoms, 12 bands, 184 irreducible k-points): 4 s on 4 vCPUs (AMD EPYC).", "Together these used 1.7 vCPU-hours."]}}